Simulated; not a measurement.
{"formula": "MgCrRh2", "space_group": "P4/mmm", "property": "relaxed structure and formation energy", "method": {"name": "r²SCAN", "program": "dft", "known_error": "On magnetic metals in our tests, it missed measured formation enthalpies by 0.08 eV per atom and volumes by 2% on average. Its competing phases and elements may have used any of our builds. Put on one zero, their energies agreed within 0.13 meV per atom in nine of ten, but about one magnetic run in fifty ended in another state."}, "notes": ["A learned potential took the relaxation's first steps, and DFT finished it. No distortion of lower symmetry was looked for, except any that an order of spins or orbitals brings, so the crystal may be unstable against one.", "The hull is built from a list of measured and predicted phases of these elements, in the same method. Most of those were relaxed by a learned potential and then loosely by DFT, which in a few left the potential's cell as it was.", "In our tests the cohesive energies of 22 transition metals missed by 0.4 eV per atom on average, and a compound carries its elements' errors in proportion.", "The states at the Fermi level are averaged over about 0.1 eV.", "The formation energy is relative to hcp Mg, antiferromagnetic bcc Cr and fcc Rh.", "r²SCAN puts the magnetic metals Cr, Fe and Co too low in energy beside many of their compounds, so one that has been made can seem unstable, most of all where that element is among its competing phases. In our tests, the formation energies of CoSb, Co₂P, Zr₂Co, HfCo₂, FeGe, FeSi and Cr₃Si lay about 0.1 to 0.2 eV per atom above measured ones, but those of Pt's alloys with Cr or Fe (CrPt₃, FePt, FePt₃ and Fe₃Pt) lay about as far below.", "r²SCAN can give a metal moments that are too large, or that the real one lacks, and can choose the wrong order."], "structure": {"cell": {"a": 3.038, "c": 6.148}, "sites": [["Mg", "1a", 0, 0, 0], ["Cr", "1b", 0, 0, 0.5], ["Rh", "2h", 0.5, 0.5, 0.2654]], "relaxed_in": "r²SCAN", "before_relaxation": {"source": "a calculated one from the Alexandria database", "space_group": "P4/mmm", "cell": {"a": 3.031, "c": 6.278}, "sites": [["Mg", "1a", 0, 0, 0], ["Cr", "1b", 0, 0, 0.5], ["Rh", "2h", 0.5, 0.5, 0.268]]}}, "values": {"formation_energy_eV_per_atom": -0.326, "energy_above_hull_meV_per_atom": 3, "cohesive_energy_eV_per_atom": 4.35, "band_gap_eV": 0.0, "states_at_fermi_level_per_eV_per_atom": 0.57, "unenhanced_sommerfeld_coefficient_mJ_per_K2_per_mol_of_atoms": 1.35, "density_g_per_cm3": 8.25, "volume_Å3_per_atom": 14.19, "magnetic_order": "antiferromagnetic", "kind_of_order_is_decided_in_this_method": true, "net_moment_μB_per_formula_unit": 0.0, "dimensions_of_bonding": 3, "is_polar": false, "nearest_neighbours_Å": {"Cr–Rh": 2.59, "Mg–Rh": 2.7}, "neighbours": {"Mg": "8 Rh at 2.70 Å, 4 Mg at 3.04 Å and 2 Cr at 3.07 Å", "Cr": "8 Rh at 2.59 Å, 4 Cr at 3.04 Å and 2 Mg at 3.07 Å", "Rh": "4 Cr at 2.59 Å, 4 Mg at 2.70 Å and 5 Rh (1 at 2.88 and 4 at 3.04 Å)"}, "lowest_mixture_of_other_formulas": [{"formula": "Mg3CrRh4", "space_group": "P4/mmm", "share_of_atoms": 0.667, "formation_energy_eV_per_atom": -0.418, "structure_is_from": "our own calculations"}, {"formula": "CrRh", "space_group": "P4/mmm", "share_of_atoms": 0.333, "formation_energy_eV_per_atom": -0.15, "structure_is_by_analogy": true}], "energy_above_that_mixture_meV_per_atom": 3}, "notes_on_the_results": {"notes": ["Another structure of this formula, one built by analogy with a form of MgMnRh₂, in space group Fm-3m, lies 20 meV per atom above the crystal."]}, "run_times": {"relaxation_and_ground_state": ["The learned potential PET-OMat, first guess at the structure, which DFT may not use (4 atoms): 11 s on 4 vCPUs (Intel Xeon).", "r²SCAN single point, 10 runs: from 6 s (4 atoms, 512 k-points, light settings) to 41 s (16 atoms, 128 k-points, spin-polarised, light settings) on 4 vCPUs (Intel Xeon), summing to 2.7 min.", "r²SCAN single point (8 atoms, 704 k-points, spin-polarised): 11 s on 16 vCPUs (AMD EPYC).", "r²SCAN relaxation (4 atoms, 648 k-points, spin-polarised, 7 steps): 28 s on 4 vCPUs (Intel Xeon).", "r²SCAN relaxation, 3 runs (spin-polarised): from 11 s (8 atoms, 704 k-points, 4 steps) to 34 s (8 atoms, 324 k-points, 5 steps) on 16 vCPUs, summing to 69 s.", "r²SCAN single point with band energies (8 atoms, 704 k-points, bands at 296 k-points, spin-polarised): 16 s on 16 vCPUs (AMD EPYC).", "Together these used 39 vCPU-minutes."]}}